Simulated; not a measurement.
{"formula": "Sr4PtI4", "space_group": "C2/m", "property": "electric field gradients and quadrupole couplings", "method": {"name": "r²SCAN+rVV10", "program": "dft", "known_error": "In our tests on 74 crystals, none a known magnet or with a U, 83 quadrupole couplings lay typically 10% from the measured ones, but small ones can be far off, and in four salts with nearly degenerate d orbitals Fe's Mössbauer splittings were mostly 1.6 to 3 times too large."}, "notes": ["The gradients are for atoms at rest. Vzz is the tensor's principal value of largest size. A coupling is the size of eQVzz/h, for the isotope's tabulated quadrupole moment Q (Stone, IAEA, INDC(NDS)-0833, 2021). A site's number counts its element's sites in the structure's order.", "Spin–orbit coupling is left out, which can move the gradients at and beside Pt and I. In our tests it moved some heavy elements' by next to nothing, and Bi's in Bi₂Se₃ by over half.", "The gradients are those of the magnetic state, whose order, uneven filling of the orbitals or slight distortion can give a site a gradient or an asymmetry that the structure's symmetry forbids. Where it makes a site's atoms differ, the largest is given. An NQR line leaves out the hyperfine field of that order, which would split it.", "The remaining notes are on the crystal's structure and ground state.", "Without a U, r²SCAN+rVV10 can turn an insulating oxide or halide with moments into a metal.", "r²SCAN+rVV10 can give a metal moments that are too large, or that the real one lacks, and can choose the wrong order."], "caution": "Some of these results are doubtful; see the notes after them.", "structure": {"cell": {"a": 15.77, "b": 4.474, "c": 11.457, "beta": 120.38}, "sites": [["Sr", "4i", 0.1826, 0, 0.2765], ["Sr", "4i", 0.4196, 0, 0.0872], ["Pt", "2a", 0, 0, 0], ["I", "4i", 0.1898, 0, 0.7973], ["I", "4i", 0.3934, 0, 0.5794]], "relaxed_in": "r²SCAN+rVV10", "starting_structure": "a guess, made by putting other elements into another crystal's structure, and relaxing or resizing it with learned potentials"}, "values": {"sites": {"Sr1": {"Vzz_1e21_V_per_m2": -5.37, "asymmetry": 0.25, "isotope": "87Sr", "quadrupole_coupling_size_MHz": 39.6, "highest_NQR_line_MHz": 6.56}, "Sr2": {"Vzz_1e21_V_per_m2": 2.79, "asymmetry": 0.09, "isotope": "87Sr", "quadrupole_coupling_size_MHz": 20.5, "highest_NQR_line_MHz": 3.42}, "Pt": {"Vzz_1e21_V_per_m2": null}, "I1": {"Vzz_1e21_V_per_m2": -8.56, "asymmetry": 0.7, "Vzz_axis": "at 89° to its shortest bond (to Sr)", "isotope": "127I", "quadrupole_coupling_size_MHz": 142, "highest_NQR_line_MHz": 39.6}, "I2": {"Vzz_1e21_V_per_m2": 6.07, "asymmetry": 0.82, "Vzz_axis": "towards a neighbouring Sr", "isotope": "127I", "quadrupole_coupling_size_MHz": 101, "highest_NQR_line_MHz": 27.5}}}, "ground_state": {"method": "r²SCAN+rVV10", "program": "dft", "energy_above_hull_meV_per_atom": 8, "magnetic_order": "antiferromagnetic"}, "notes_on_the_results": {"notes": ["In 10²¹ V/m², Vzz comes out as −18.8 (asymmetry 0.40) at Pt. That isn't given as a value, since it's what is left of large parts that cancel, on which our codes have disagreed.", "By Löwdin's projections, I1's p orbital along the axis of Vzz holds 1.81 electrons, and the two across it 1.75 each on average; I2's p orbital along the axis of Vzz holds 1.75 electrons, and the two across it 1.79 each on average. These counts move charge from anions to cations, so they compare only between sites with like neighbours, and to about 0.03 electron. In our tests an imbalance of under 0.2 electron followed the gradient poorly.", "At Sr1 and Sr2, a coarser mesh of k-points may change the gradient by up to a quarter, or by 0.04 × 10²¹ V/m² where it is small.", "Where the asymmetry is near 1, Vzz's sign and axis say little.", "The remaining notes are on the crystal's structure and ground state.", "Spin–orbit coupling takes the ground state's density of states at the Fermi level from 0.21 to 0.28 per eV per atom."]}, "run_times": {"this_property": ["r²SCAN+rVV10 single point with electric field gradients, 2 runs (18 atoms, spin-polarised): 4.0 min (144 k-points) and 6.4 min (300 k-points) on 16 vCPUs (Intel Xeon).", "r²SCAN+rVV10 single point (18 atoms, 144 k-points, spin-polarised): 4.3 min on 16 vCPUs (Intel Xeon).", "Together these used 3.9 vCPU-hours."]}}